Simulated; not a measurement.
{"formula": "NbV3Mn4", "space_group": "Pmmm", "property": "Bader charges", "method": {"name": "r²SCAN, with Bader's analysis of the density", "program": "our DFT code", "known_error": "In our tests on over 100 crystals, our DFT code's and VASP's mean charges of an element differed by 0.01 e in the median, and by about 0.3 e at most, in perchlorates, where our DFT code's match a calculation with all the electrons."}, "notes": ["A Bader charge is not an oxidation state: in a salt it's usually smaller, and in an alloy it also counts how the atoms share the space.", "Our own script averages the atoms' charges, and gives any maximum of the density on a bond between two like atoms of a non-metal or metalloid to those atoms.", "Electrons between the atoms, as in an electride, count as an atom's unless the density has a maximum there.", "The remaining notes are on the crystal's structure and ground state.", "r²SCAN can give a metal moments that are too large, or that the real one lacks, and can choose the wrong order.", "r²SCAN's large moments on V made several metals' volumes over 5% too large in our tests."], "structure": {"cell": {"a": 3.013, "b": 4.271, "c": 8.6}, "sites": [["Nb", "1a", 0, 0, 0], ["V", "1c", 0, 0, 0.5], ["V", "2r", 0, 0.5, 0.2531], ["Mn", "1f", 0.5, 0.5, 0], ["Mn", "1h", 0.5, 0.5, 0.5], ["Mn", "2s", 0.5, 0, 0.2589]], "relaxed_in": "r²SCAN", "starting_structure": "a calculated one from the Alexandria database"}, "values": {"mean_charges_e": {"Nb": 0.47, "V": 0.6, "Mn": -0.57}, "mean_basin_volumes_Å3": {"Nb": 15.4, "V": 11.9, "Mn": 14.9}}, "ground_state": {"method": "r²SCAN", "program": "our DFT code", "energy_above_hull_meV_per_atom": 47, "magnetic_order": "ferrimagnetic"}, "run_times": {"this_property": ["Our DFT code, r²SCAN single point with Bader charges (8 atoms, 800 k-points, spin-polarised): 37 s on 16 vCPUs (AMD EPYC)."]}}